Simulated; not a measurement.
{"formula": "Zn2TeSe", "space_group": "Cm", "property": "point defect", "of": {"defect": "F on Te's site", "site": ["Te", "2a", 0.4301, 0, 0.8009]}, "method": {"name": "r²SCAN+rVV10 supercell at one k-point, searched from several starting structures in PBEsol, corrected for its size, and set against HSE06's band edges", "program": "VASP 6.6.1, with our DFT code for the band edges and the permittivity, and pydefect 0.10.1 for the correction", "known_error": "Twenty donors' levels were 0.15 eV from measured ones on average, but the seven deeper than 0.1 eV were 0.4 off and the worst 1.4; formation energies were 0.5 eV off for Schottky and Frenkel pairs, nearly all in halides, and a like calculation of neutral oxygen vacancies was 0.8 eV off."}, "notes": ["Charges from +1 to −1 were calculated, in a supercell of 48 atoms whose images lie 11.0 Å apart. There, at one mean-value k-point, away from Γ, VASP relaxed 13 defect structures with PBEsol, and then, with r²SCAN+rVV10, the best at each charge that the defect held. A relaxation stops, often at its first step in the second functional, once it is predicted to gain under 4 meV more in the first or 8 meV in the second, and that gain is counted. One that runs out of steps may have up to 50 meV left. The size correction (after Kumagai and Oba) uses a static permittivity of 9.9 to 10.1 by axis. Of two sites it is on the one that is lowest at a charge of +1, by 0.04 eV in PBEsol. Its other charges were started only there, and on another site its levels may differ.", "F₂ is taken as no richer than at 1000 K and 1 bar, and all else is at 0 K.", "Only the nearest neighbours are listed, so longer bonds may be left out.", "The remaining notes are on the crystal's structure and ground state.", "The gap in r²SCAN+rVV10 is typically 20 to 30% too narrow, by our tests.", "With spin–orbit coupling a gap in r²SCAN+rVV10 is usually too narrow, so it needn't be nearer the real one than the gap without."], "caution": "Some of these results are doubtful; see the notes after them.", "structure": {"cell": {"a": 13.736, "b": 4.154, "c": 7.17, "beta": 100.22}, "sites": [["Zn", "2a", 0, 0, 0], ["Zn", "2a", 0.2363, 0, 0.7482], ["Zn", "2a", 0.4827, 0, 0.4668], ["Zn", "2a", 0.7463, 0, 0.2215], ["Te", "2a", 0.4301, 0, 0.8009], ["Te", "2a", 0.6761, 0, 0.54], ["Se", "2a", 0.1819, 0, 0.0543], ["Se", "2a", 0.9276, 0, 0.2906]], "relaxed_in": "r²SCAN+rVV10", "starting_structure": "a calculated one from the Alexandria database"}, "values": {"host_band_gap_eV": 2.1, "stable_charges": [1, -1], "transition_levels": [{"charges": "+1/-1", "above_valence_band_eV": 1.34, "below_conduction_band_eV": 0.76}], "formation_energy_with_fermi_level_at_valence_band_top_eV": {"+1": 0.54, "0": 2.38, "-1": 3.23}, "formation_energy_with_fermi_level_in_mid_gap_eV": 1.59, "growth_for_these_energies": {"favours_the_defect": "most", "chemical_potentials_from_elements_at_0_K_eV": {"F": -3.93, "Te": -1.07}, "in_equilibrium_with": ["the phases into which the crystal would decompose, in its place", "elemental Zn", "solid ZnTe from the Materials Project", "solid ZnF₂ from the Materials Project"]}}, "ground_state": {"method": "r²SCAN+rVV10", "program": "our DFT code", "energy_above_hull_meV_per_atom": 18, "magnetic_order": "none"}, "notes_on_the_results": {"notes": ["Aligned by the mean electrostatic potential, HSE06's valence-band top lies 0.27 eV below r²SCAN+rVV10's, and its conduction-band bottom 0.24 eV above r²SCAN+rVV10's, whose gap is 1.59 eV with the supercell's settings. These values leave out spin–orbit coupling, which narrows the ground state's gap by 0.17 eV. Unless it is said below, a deep level stays put while those edges move, so its depth changes by that edge's shift.", "The level (+1/−1) takes more than one electron at once (negative U), and there the charge 0 lies 0.50 eV higher.", "At a charge of +1, it has 2 Zn at 2.00 Å, where Te had 4 Zn at 2.61 Å (of which 2 Zn are now 3.65 to 3.67 Å away), and lies 0.8 Å off the site. At a charge of −1, it has 2 Zn at 1.99 Å, where Te had 4 Zn at 2.61 Å (of which 2 Zn are now 2.85 to 3.21 Å away), and lies 1.1 Å off the site, and one Zn atom has moved 1.4 Å off its site.", "These energies put the crystal 18 meV per atom above its competing phases of other formulas, which is within the functional's error, so it is taken as level with them, which narrows the chemical potentials' range or fixes them.", "Another form of this crystal is 4 meV per atom lower, so this one may be unstable to a distortion that this supercell can't hold."]}, "run_times": {"this_property": ["Our DFT code, r²SCAN single point, 2 runs (8 atoms): 9 s (60 k-points) and 20 s (192 k-points) on 4 vCPUs (AMD EPYC).", "Our DFT code, r²SCAN single point with band energies, 4 runs (8 atoms): from 11 s (60 k-points, bands at 15 k-points) to 27 s (60 k-points, bands at 108 k-points) on 4 vCPUs (AMD EPYC), summing to 63 s.", "Our DFT code, HSE06 single point with band energies (8 atoms, 64 k-points, bands at 1 k-point): 72 s on 16 vCPUs (AMD EPYC).", "Our DFT code, r²SCAN DFPT Γ-point phonons, permittivity and Born charges with their ground state (8 atoms, 80 k-points, 480-point k-mesh for the density and further k-points of its own for the field's response): 2.2 min on 16 vCPUs (AMD EPYC).", "pydefect, finite-size charge corrections, 12 runs: 2 to 3 s each on 4 vCPUs, summing to 25 s.", "Its runs, timed or not, include those on the perfect crystal, and any on an element, but not those behind its hull of competing phases."]}}